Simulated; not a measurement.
{"formula": "Yb2PtGe6", "space_group": "Amm2", "property": "plasma frequency and Fermi velocity", "method": {"name": "r²SCAN", "program": "The DFT code and BoltzTraP2 26.3.1", "known_error": "In our tests on 28 metals, its plasma frequencies missed the measured ones by 13% in the median and were mostly too high, most of all in the magnets Fe and FeSn, at 1.7 and 2.6 times the measured."}, "notes": ["BoltzTraP2 interpolated the bands from 1440 irreducible k-points. The sums over the Fermi surface are at 300 K, without spin–orbit coupling. The plasma frequency is Drude's, unscreened. All electrons are taken to have one mean free path λ, which isn't calculated. Correlations that make electrons heavier are left out.", "The remaining notes are on the crystal's structure and ground state.", "r²SCAN binds trivalent Yb too weakly, by about 0.6 eV for each Yb atom beyond its usual error, and divalent YbCl₂ by 0.4, in our tests against measurement. It also puts Yb's filled 4f levels too high, which narrows the gap of a compound of divalent Yb or closes it."], "caution": "The crystal's structure or ground state is in some doubt; see the notes after the results.", "structure": {"cell": {"a": 4.13, "b": 3.98, "c": 22.077}, "sites": [["Yb", "2a", 0, 0, 0], ["Yb", "2a", 0, 0, 0.3374], ["Pt", "2b", 0.5, 0, 0.5576], ["Ge", "2a", 0, 0, 0.622], ["Ge", "2a", 0, 0, 0.734], ["Ge", "2b", 0.5, 0, 0.1251], ["Ge", "2b", 0.5, 0, 0.2371], ["Ge", "2b", 0.5, 0, 0.4473], ["Ge", "2b", 0.5, 0, 0.8795]], "relaxed_in": "r²SCAN", "starting_structure": "a calculated one from the Materials Project"}, "values": {"plasma_frequency_eV": 3.66, "rms_fermi_velocity_1e5_m_per_s": 4.23, "resistivity_times_mean_free_path_1e-16_ohm_m2": 17.5, "lowest_plasma_frequency_eV": 2.02, "highest_plasma_frequency_eV": 4.29, "resistivity_times_mean_free_path_along_best_axis_1e-16_ohm_m2": 12.9, "resistivity_times_mean_free_path_along_worst_axis_1e-16_ohm_m2": 47.1}, "ground_state": {"method": "r²SCAN", "program": "dft", "energy_above_hull_meV_per_atom": 112, "magnetic_order": "none"}, "notes_on_the_results": {"notes": ["The plasma frequency is 4.29 eV along a, 4.22 along b and 2.02 along c, with a root mean square of 3.66. On their own k-mesh, these sums have 0.58 states per eV and atom at the Fermi level.", "The resistivity times λ is 12.9 × 10⁻¹⁶ Ω m² along a, 13.7 along b and 47.1 along c, with a harmonic mean of 17.5.", "The remaining notes are on the crystal's structure and ground state.", "Spin–orbit coupling takes the ground state's density of states at the Fermi level from 0.62 to 1.25 per eV per atom. So large a change may come from a sharp peak, and is then unreliable."]}, "run_times": {"this_property": ["r²SCAN single point with band energies, 8 runs (9 atoms, 240 k-points): from 11 s (bands at 96 k-points) to 38 s (bands at 720 k-points) on 16 vCPUs (AMD EPYC), summing to 3.8 min.", "BoltzTraP2, band interpolation and Boltzmann transport, 4 runs (9 atoms, 18 bands): from 13 s (96 irreducible k-points) to 28 s (1,440 irreducible k-points) on 4 vCPUs (AMD EPYC), summing to 75 s.", "Together these used 66 vCPU-minutes."]}}